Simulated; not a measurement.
{"material": "CoSn with Bi on 5 of 12 Sn sites", "family": "alloyed compounds of solder joints and wire bonds", "design": {"compound": "CoSn", "pad_additive": "none", "pad_percent": 50, "solder_additive": "Bi", "solder_percent": 40}, "method": "r²SCAN with PAW at 550 eV and 0.25 eV of Methfessel–Paxton smearing, on a k-mesh that stands for a block about 54 Å wide (80 Å for cells of up to eight atoms). The cell and atoms are relaxed within their starting symmetry, from a measured structure or a listed one that a learned potential may have relaxed. Additives sit where the learned potential PET-MAD, by relaxing candidates, finds them lowest. The elements and rivals were relaxed beforehand in the same way. Where a crystal has no moments and its bands overlap by under 0.4 eV, its gap is given too, in r²SCAN and HSE06, without spin–orbit coupling.", "check_against_measurements": {"summary": "For plain compounds the change of volume passed its check against diffraction, where differences between two missed by 1.6 percentage points (root mean square, 106 crystals), or 2.1 for those of Fe and Co (19). So did an additive's effect on it in alloys without Fe or Co, missing by 0.8 in 10 series. The heat was compared with calorimetry on 52 crystals, and on 11 additions, whose effects it missed by 3.7 kJ for each mole of atoms, against a bar of 2.5, and the energy above rivals is unchecked.", "properties": {"change of volume": {"bar": "missed, with an error in an additive's effect of 1.01 percentage points in alloys with Fe or Co, the only ones that missed, against a bar of 1 and 1.7 for predicting no change", "least_change_taken_as_resolved": "2.2 percentage points"}, "heat of reaction": {"bar": "missed, with an error in a change of 11 kJ for each mole of atoms, against a bar of 8 and 27 for predicting no change", "least_change_taken_as_resolved": "11.1 kJ/mol of atoms"}}}, "no_result": "The electrons did not reach self-consistency.", "run_times": ["search of arrangements with the learned potential PET-MAD (24 atoms): 53 s on 16 vCPUs (Intel Xeon).", "a step, with no result: 1,985 s on 16 vCPUs (Intel Xeon)."]}